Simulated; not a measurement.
{"formula": "HfO2", "space_group": "Pca2_1", "property": "point defect", "of": {"defect": "interstitial As"}, "method": {"name": "HSE06 supercell at one k-point, with the atoms relaxed from where r²SCAN left them after a search in PBEsol, and corrected for its size, with r²SCAN's changes of energy in a larger supercell of 192 atoms", "program": "VASP 6.6.1, with our DFT code for the band gap and the permittivities, and pydefect 0.10.1 for the correction", "known_error": "This sort of defect wasn't checked systematically, but donors' levels deeper than 0.1 eV were 0.3 eV from measured ones on average, and anion vacancies' 0.5 eV; those tests had no larger supercell and no relaxation in the hybrid. This method failed a later check on impurities of many sorts, though it would have passed without the cases in Ge. It missed 11 of 52 measured levels, and we allowed at most a fifth. With each missed one put at a band edge, it was off by 17% of the gap on average, and a guess of mid-gap by 24%. That leaves out 54 more, which it hadn't settled or hadn't been run for. Of the 33 in hosts other than Ge it missed 2, and was off by 9%, against that guess's 24%."}, "notes": ["Charges from +5 to −3 were calculated, in a supercell of 96 atoms whose images lie 10.5 Å apart. There, at one mean-value k-point, away from Γ, VASP relaxed 59 defect structures with PBEsol, and then, with r²SCAN, the best at each charge that the defect held. A relaxation stops, often at its first step in the second functional, once it is predicted to gain under 4 meV more in the first or 8 meV in the second, and that gain is counted. One that runs out of steps may have up to 50 meV left. The size correction (after Kumagai and Oba) uses a static permittivity of 19 to 24 by axis.", "The remaining notes are on the crystal's structure and ground state.", "The gap in r²SCAN is typically 20 to 30% too narrow, by our tests."], "caution": "Some of these results are doubtful; see the notes after them.", "values": {"host_band_gap_eV": 6.08, "stable_charges": [5, 3, 1, -1, -3], "transition_levels": [{"charges": "+5/+3", "above_valence_band_eV": 2.02, "below_conduction_band_eV": 4.07}, {"charges": "+3/+1", "above_valence_band_eV": 3.04, "below_conduction_band_eV": 3.04}, {"charges": "+1/-1", "above_valence_band_eV": 3.71, "below_conduction_band_eV": 2.37}, {"charges": "-1/-3", "above_valence_band_eV": 3.99, "below_conduction_band_eV": 2.09}]}, "structure": {"cell": {"a": 5.247, "b": 5.031, "c": 5.06}, "sites": [["Hf", "4a", 0.0325, 0.233, 0], ["O", "4a", 0.133, 0.43, 0.3602], ["O", "4a", 0.2321, 0.9611, 0.7499]], "relaxed_in": "r²SCAN", "starting_structure": "a calculated one from the Materials Project"}, "ground_state": {"method": "r²SCAN", "program": "our DFT code", "energy_above_hull_meV_per_atom": 20, "magnetic_order": "none"}, "notes_on_the_results": {"notes": ["VASP then relaxed the perfect cell and nine of the defect's structures in HSE06, on the same lattice. The perfect cell's atoms moved by up to 0.01 Å, which gained 0.02 eV, and the defect's structures were given the same moves beforehand. The valence-band top is the perfect cell's highest level, moved by r²SCAN's step from its k-point to the true top, and the gap of 6.1 eV is HSE06's by our DFT code. These values leave out spin–orbit coupling, which narrows the ground state's gap by 0.05 eV.", "With r²SCAN, VASP also relaxed the states that are stable or nearly so in a larger supercell, of 192 atoms whose images lie 14.3 Å apart, and corrected them likewise. That changed their energies by +1.03 eV at +5, +0.78 eV at +4, +0.19 eV at +3, +0.13 eV at +2, 0.00 eV at +1, −0.07 eV at 0, −0.19 eV at −1, −0.25 eV at −2 and −0.32 eV at −3. HSE06 wasn't run in that cell, and its energies at those charges are given the same changes. A still larger cell might move a level by up to as much again, either way.", "As the Fermi level rises through the gap, the defect's charge goes from +5 to +3, then +1, then −1, then −3. (+5/+3) lies 2.02 eV above the valence-band top and 4.07 eV below the conduction-band bottom. It takes more than one electron at once (negative U), and there the charge +4 lies 0.95 eV higher. (+3/+1) lies 3.04 eV above the valence-band top and 3.04 eV below the conduction-band bottom. It takes more than one electron at once (negative U), and there the charge +2 lies 0.56 eV higher. (+1/−1) lies 3.71 eV above the valence-band top and 2.37 eV below the conduction-band bottom. It takes more than one electron at once (negative U), and there the charge 0 lies 0.46 eV higher. (−1/−3) lies 3.99 eV above the valence-band top and 2.09 eV below the conduction-band bottom. It takes more than one electron at once (negative U), and there the charge −2 lies 0.43 eV higher.", "Counting from the valence-band top, the study from r²SCAN's energies, in the same gap, has (+5/+3) at 1.87 eV; (+3/+1) at 2.97 eV; (+1/−1) at 3.61 eV; (−1/−3) at 3.90 eV.", "At a charge of −3, it has 5 Hf at 2.48 to 2.81 Å and 7 O at 2.64 to 2.98 Å, and one O atom has moved 2.0 Å away from it. At a charge of −1, it has 1 O at 1.87 Å, and one O atom has moved 1.1 Å away from it. At a charge of +1, it has 2 O at 1.83 to 1.89 Å, and one Hf atom has moved 1.3 Å away from it. At a charge of +3, it has 3 O at 1.73 to 1.79 Å, and one Hf atom has moved 1.7 Å away from it. At a charge of +5, it has 6 O at 1.80 to 1.83 Å, and 3 O atoms have moved 0.8 to 1.0 Å off their sites.", "The defect's own relaxation in HSE06 gained 0.03 eV at +5, 0.04 eV at +4, 0.02 eV at +3, 0.02 eV at +2, 0.03 eV at +1, 0.03 eV at 0, 0.02 eV at −1, 0.02 eV at −2 and 0.02 eV at −3.", "The following capture's numbers are only for information, and aren't settled, since one of its two states isn't counted as stable. At a charge of −1 the defect can capture a hole from the valence-band top, which frees 3.25 eV. The atoms then rearrange, by 23.3 amu^½ Å in mass-weighted distance, and give 1.40 eV to phonons, so the emission peaks at 1.85 eV. Of that relaxation, 0.31 eV is the correction for the cell's size, mostly for the ions' polarisation beyond it. The motion and its forces are only those within the cell. An atom moves by 1.5 Å or more, so that distance is too long if a like site lies nearer. By the forces that set off that motion, the phonons' mean energy is 44 meV, and so the Huang–Rhys factor is 32. That makes the band 0.59 eV wide at half its height in the cold, and 0.70 eV at 300 K. The two states' parabolas cross 0.61 eV up, which is the classical barrier to capture without light. Any error in HSE06's gap passes into these energies. This capture is at the level (0/−1), 3.25 eV above the valence-band top and 2.83 eV below the conduction-band bottom. That isn't among the levels above, since the state at a charge of 0 misses being stable by 0.46 eV where it comes nearest. In that state, with one unpaired electron and 40% of the atoms' spin on one As, it has 2 O at 1.97 to 2.07 Å, and one O atom has moved 1.0 Å away from it.", "At a charge of +5 the correction for the cell's size is 2.5 eV. It takes the charge as a point, and hasn't been tested here at so high a charge, so what rests on that state is less sure than usual.", "Each charge's spin was chosen at a k-point that splits degenerate levels, and in PBEsol unless another came close there, so a higher one may be the true one. Only its likeliest places were calculated, so a lower one may have been missed. At a charge of −3 it has pushed one O so far that it may have taken that atom's site, and left that atom as the interstitial. The two may then cost less apart. Only the nearest neighbours are listed, so longer bonds may be left out.", "HSE06 often makes so wide a gap too narrow, by a few tenths of an eV or, in the widest, by over 2 eV, so levels may lie further from one edge or both than is given, and one just inside the true gap may be missed.", "The functionals r²SCAN and HSE06 agree that this defect can turn positive (a donor level) or negative (an acceptor level), and that it is stable at a charge of +5, +3, +1, −1 and −3. A level counts here however deep it is, and needn't dope the crystal. Of the levels that can be compared, (+5/+3) differs most: r²SCAN and HSE06 put it 31% and 33% of the way up their gaps, and differ by 2% of the gap. These results aren't independent: the hybrid starts from r²SCAN's structures and spins and tries no other charge, and r²SCAN takes HSE06's band edges. The defect wasn't calculated in DD-RSH-CAM.", "Across a series of dopants between the atoms in this crystal, r²SCAN and HSE06 mostly agree on the trend of the levels that both give as values. Among 16 dopants, 75 pairs of those levels have the same charges and lie at least 5% of the gap apart in some functional, and both put 74 of these pairs in the same order. That leaves out any level that one of them doesn't settle, on which they may agree less. On whether a dopant can turn positive, negative, both or neither anywhere in the gap, they agree for 17 of the 17 whose stable charges both give. DD-RSH-CAM has too few of those levels to be compared.", "The remaining notes are on the crystal's structure and ground state.", "The crystal lies 20 meV per atom above another structure of this formula, a measured one (COD 1528988) in space group P2_1/c."]}, "run_times": {"this_property": ["Our DFT code, r²SCAN single point (12 atoms, 96 k-points): 13 s on 4 vCPUs (AMD EPYC).", "Our DFT code, HSE06 single point with band energies (12 atoms, 36 k-points, bands at 10 k-points): 60 s on 16 vCPUs (AMD EPYC).", "Our DFT code, r²SCAN single point with band energies (12 atoms, 128 k-points, bands at 4 k-points): 17 s on 4 vCPUs (AMD EPYC).", "Our DFT code, r²SCAN DFPT Γ-point phonons, permittivity and Born charges with their ground state (12 atoms, 96 k-points, further k-points of its own for the field's response): 32 s on 16 vCPUs (AMD EPYC).", "pydefect, finite-size charge corrections, 80 runs: 1 to 4 s each on 4 vCPUs (AMD EPYC), summing to 3.4 min.", "Its runs, timed or not, include those on the perfect crystal, and the semilocal search for the defect's structures."]}}